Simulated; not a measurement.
{"formula": "Ta4GeB2As", "space_group": "P-6m2", "property": "Bader charges", "method": {"name": "r²SCAN, with Bader's analysis of the density", "program": "our DFT code", "known_error": "In our tests on over 100 crystals, our DFT code's and VASP's mean charges of an element differed by 0.01 e in the median, and by about 0.3 e at most, in perchlorates, where our DFT code's match a calculation with all the electrons."}, "notes": ["Sites are numbered by element in the order of the structure's list, and are given only where an element's atoms differ by 0.05 e or more.", "A Bader charge is not an oxidation state: in a salt it's usually smaller, and in an alloy it also counts how the atoms share the space.", "Our own script averages the atoms' charges, and gives any maximum of the density on a bond between two like atoms of a non-metal or metalloid to those atoms.", "Electrons between the atoms, as in an electride, count as an atom's unless the density has a maximum there.", "The values leave out spin–orbit coupling."], "values": {"mean_charges_e": {"Ta": 1.4, "Ge": -0.93, "B": -1.75, "As": -1.16}, "charges_of_unlike_sites_e": {"Ta1": 1.45, "Ta2": 1.34}, "mean_basin_volumes_Å3": {"Ta": 13.4, "Ge": 19.8, "B": 12.4, "As": 19.6}}, "structure": {"cell": {"a": 3.327, "c": 12.257}, "sites": [["Ta", "2g", 0, 0, 0.3525], ["Ta", "2h", "1/3", "2/3", 0.1559], ["Ge", "1a", 0, 0, 0], ["B", "2i", "2/3", "1/3", 0.2532], ["As", "1d", "1/3", "2/3", 0.5]], "relaxed_in": "r²SCAN", "starting_structure": "a calculated one from the Open Quantum Materials Database"}, "ground_state": {"method": "r²SCAN", "program": "our DFT code", "energy_above_hull_meV_per_atom": 41, "magnetic_order": "none"}, "run_times": {"this_property": ["Our DFT code, r²SCAN single point with Bader charges (8 atoms, 900 k-points): 34 s on 4 vCPUs (AMD EPYC)."]}}